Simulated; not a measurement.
{"formula": "LaCoSn2", "space_group": "Pnma", "property": "orbital make-up of the electronic states", "method": {"name": "r²SCAN, with Löwdin's projections of the states", "program": "our DFT code", "known_error": "In our tests on 61 crystals, our DFT code and VASP agreed within 0.05 eV on a centre and 1 point on a share nine times in ten, but another choice of orbitals often changes a share by 10 to 60% of itself, and typically moves a centre by 0.1 eV, or by 0.3 for an early metal's d and 0.7 for a metal's p."}, "notes": ["Our DFT code projects the states on free atoms' orbitals, made orthogonal by Löwdin's method, and our own script averages over energy, so counts and shares are approximate.", "A shell's centre is the mean energy of the middle 80% of its filled states, over all its element's atoms, and its marks are the means around their 10% and 90% points. Its count includes its share of the bonds, so a formally empty shell has one too.", "Energies are from the Fermi level, and states are counted down to −12 eV, or −17 for La 5d, Sn 5s and Sn 5p. A shell may have gaps between its marks, so its centre is a mean and needn't be a level. Weight in a distant band can pull a mark far out, and the centre too.", "Densities of states are of both spins, and are converged to about 5%, except beside narrow peaks and in dips. Those at the Fermi level are averaged over about 0.1 eV, so beside a steep edge they take in its tail.", "The rest of the states lies in shells that aren't named, such as most elements' outer s, or in no orbital, as between the atoms. Most metals' empty p shells aren't projected on, so their neighbours' counts and shares take in part of that weight.", "The d shell of La is wide enough to take in part of the neighbours' states, so its weight in the filled states and at the Fermi level can be too high.", "The f shell of La is empty in the free atom, so its count is mixed in from other states, and its weight in the filled states and at the Fermi level depends much on the projection.", "These states are calculated without spin–orbit coupling, which would split Sn 5p.", "The remaining notes are on the crystal's structure and ground state.", "r²SCAN puts the magnetic metals Cr, Fe and Co too low in energy beside many of their compounds, so one that has been made can seem unstable, most of all where that element is among its competing phases."], "caution": "The crystal's structure or ground state is in some doubt; see the notes after the results.", "values": {"filled_shells": {"La 5d": {"electrons_per_atom": 2.2, "centre_eV": -2.23, "lower_mark_eV": -6.9, "upper_mark_eV": -0.6}, "La 4f": {"electrons_per_atom": 0.2, "centre_eV": -1.34, "lower_mark_eV": -4.3, "upper_mark_eV": -0.3}, "Co 3d": {"electrons_per_atom": 7.9, "centre_eV": -1.93, "lower_mark_eV": -3.3, "upper_mark_eV": -0.7}, "Sn 5s": {"electrons_per_atom": 1.4, "centre_eV": -7.56, "lower_mark_eV": -9.6, "upper_mark_eV": -3.7}, "Sn 5p": {"electrons_per_atom": 2.8, "centre_eV": -2.65, "lower_mark_eV": -6.1, "upper_mark_eV": -0.8}}, "states_at_the_fermi_level_per_eV_per_atom": 0.24, "mean_states_per_eV_per_atom_in_ranges_from_the_fermi_level": {"−1.5 to 0 eV": 0.94, "−0.3 to 0 eV": 0.36, "0 to 0.3 eV": 0.41, "0 to 1.5 eV": 0.54}, "shares_at_the_fermi_level_percent": {"Co 3d": 36, "Sn 5p": 26, "La 5d": 23, "La 4f": 4, "Sn 5s": 4, "the rest": 6}, "states_at_the_fermi_level_per_eV_per_atom_of_its_element": {"La 5d": 0.22, "La 4f": 0.042, "Co 3d": 0.34, "Sn 5s": 0.019, "Sn 5p": 0.12}}, "structure": {"cell": {"a": 7.558, "b": 4.47, "c": 11.537}, "sites": [["La", "4c", 0.1871, 0.25, 0.1385], ["Co", "4c", 0.4999, 0.25, 0.8554], ["Sn", "4c", 0.1448, 0.25, 0.8424], ["Sn", "4c", 0.1351, 0.25, 0.4381]], "relaxed_in": "r²SCAN", "starting_structure": "a calculated one from the Alexandria database"}, "ground_state": {"method": "r²SCAN", "program": "our DFT code", "energy_above_hull_meV_per_atom": 59, "magnetic_order": "antiferromagnetic"}, "notes_on_the_results": {"notes": ["Within 1.5 eV of the Fermi level the density of states, per eV and atom and averaged over about 0.1 eV, is highest (1.35) at −0.90 eV. It stays above half of that from −2.38 to −0.38 eV, which reaches beyond those 1.5 eV. Within 1.5 eV of the Fermi level it is lowest (0.22) at −0.05 eV.", "The remaining notes are on the crystal's structure and ground state.", "Another structure of this formula, one built by analogy with a form of LaNiSn₂, in space group Cmcm, lies 34 meV per atom below the crystal.", "Only some starts reach its moments, and DFT often gives such a metal moments that the real one lacks, so this one's may not be real.", "In its magnetic order, a distortion shifts atoms by up to 0.02 Å, which is averaged out in the structure that is given."]}, "run_times": {"this_property": ["Our DFT code, r²SCAN single point with density of states (32 atoms, 60 k-points, 432-point k-mesh for the density of states, spin-polarised): 11 min on 16 vCPUs (Intel Xeon)."]}}